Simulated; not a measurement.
{"formula": "TiPt5Be4", "space_group": "P4/mmm", "property": "electric field gradients and quadrupole couplings", "method": {"name": "r²SCAN", "program": "dft", "known_error": "In our tests on 74 crystals, none a known magnet or with a U, 83 quadrupole couplings lay typically 10% from the measured ones, but small ones can be far off, and in four salts with nearly degenerate d orbitals Fe's Mössbauer splittings were mostly 1.6 to 3 times too large."}, "notes": ["Spin–orbit coupling is left out, which can move the gradients at and beside Pt. In our tests it moved some heavy elements' by next to nothing, and Bi's in Bi₂Se₃ by over half.", "The gradients are those of the magnetic state, whose order, uneven filling of the orbitals or slight distortion can give a site a gradient or an asymmetry that the structure's symmetry forbids.", "The remaining notes are on the crystal's structure and ground state.", "r²SCAN can give a metal moments that are too large, or that the real one lacks, and can choose the wrong order."], "caution": "Some of these results are doubtful; see the notes after them.", "structure": {"cell": {"a": 2.805, "c": 15.383}, "sites": [["Ti", "1a", 0, 0, 0], ["Pt", "1d", 0.5, 0.5, 0.5], ["Pt", "2h", 0.5, 0.5, 0.1273], ["Pt", "2h", 0.5, 0.5, 0.3149], ["Be", "2g", 0, 0, 0.2185], ["Be", "2g", 0, 0, 0.4065]], "relaxed_in": "r²SCAN", "starting_structure": "a calculated one from the Alexandria database"}, "values": {"sites": null}, "ground_state": {"method": "r²SCAN", "program": "dft", "energy_above_hull_meV_per_atom": 0, "magnetic_order": "antiferromagnetic"}, "notes_on_the_results": {"notes": ["The gradients are for atoms at rest. Vzz is the tensor's principal value of largest size, in 10²¹ V/m², and η its asymmetry. A site's number counts its element's sites in the structure's order. None is given as a value, since a gradient at Pt didn't settle.", "The gradient at Pt1 didn't settle, since its Vzz of about −0.32 changes by 0.59 on a coarser mesh of k-points.", "The gradient at Pt2 didn't settle, since its Vzz of about −1.66 changes by 0.54 on a coarser mesh of k-points.", "The gradient at Pt3 didn't settle, since its Vzz of about −0.69 changes by 0.38 on a coarser mesh of k-points.", "Vzz at other sites: Ti −0.36, Be1 −0.02, Be2 +0.01. Vzz at Ti is unsure, since it changes much with the k-points.", "At another element's site that isn't called unsure, a coarser mesh of k-points may change the gradient by up to a quarter, or by 0.04 × 10²¹ V/m² where it is small.", "The remaining notes are on the crystal's structure and ground state.", "In its magnetic order, a distortion shifts atoms by up to 0.02 Å, which is averaged out in the structure that is given."]}, "run_times": {"this_property": ["r²SCAN single point with electric field gradients, 2 runs (40 atoms, spin-polarised, 800 eV cutoff): 89 s (120 k-points) and 8.6 min (216 k-points) on 16 vCPUs."]}}